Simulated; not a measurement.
{"material": "amorphous SiO₂/largely crystalline HfO₂ with an oxide layer of 75% Ga and 25% La", "family": "dipole layers between amorphous silica and largely crystalline hafnia", "design": {"dopant": "Ga", "codopant": "La", "share": 25}, "added_cations_1e14_per_cm2": {"Ga": 5.44, "La": 1.81}, "method": "Learned potentials made this structure. NEP89 quenched the two films, and PET-MAD relaxed them, and then, with every mass set to 25 u, melted the middle of the stack at 5000 K, held it at 3200 K for 4.5 ps, cooled it to 1400 K in 9 ps and then to 100 K, and relaxed it. r²SCAN at 500 eV (PAW, Γ point, dipole correction) then relaxed it for up to 12 steps, towards 0.12 eV/Å. Atoms tagged 0 stayed where the potentials put them, and those tagged 2 moved as one body. The undoped stacks' and crystalline oxides' values were calculated beforehand in the DFT code, with the same PAW files. A threshold shift is the vacuum step of a blank, which is the same stack with a layer of HfO₂, less this stack's.", "check_against_measurements": "This method missed its check: for six elements, differences between mean shifts were 0.32 V off, where 0.25 was allowed and predicting no change gives 0.44. That supports a large change's direction, and not its size. The other quantities are unchecked. No measured shift was compared for Ga.", "limits": "There is no silicon channel, gate metal or fixed charge, and the layer was put at the interface by hand. The potentials have no explicit long-range electrostatics. PET-MAD's energies favour large dipoles more than r²SCAN's do, so it probably exaggerates differences between layers. The slab's free faces can set its gap. The melt's height is fixed by an assumed volume for each oxide, which the added thickness mostly repeats.", "note": "This is one small glass. Its step scatters from glass to glass by 0.6 to 1.2 V, depending on the layer, so only the mean of many is a prediction. A state's shares are as the DFT code divides it among the atoms, and another division would give other shares.", "zero_of_the_shifts": "The blank only adds HfO₂ to HfO₂, which should shift nothing, yet its vacuum step lies 0.26 ± 0.05 V from that of the stack with no layer, for an unknown cause. So the zero of these shifts is unsure by about that much, and those from the blank were mostly more negative than the measured ones. This layer's mean shift is negative from the blank and positive from the stack with no layer, so the calculation doesn't show which way it moves a threshold.", "threshold_shift_of_all_cells_V": {"mean": -0.151, "standard_error": 0.07, "cells": 128, "mean_from_the_stack_with_no_layer": 0.114}, "r2SCAN": {"vacuum_step_hafnia_less_silica_eV": -1.301, "slab_gap_eV": 4.079, "highest_filled_state_shares": {"O": 0.95, "Si": 0.02, "Hf": 0.01, "Ga": 0.0, "La": 0.0}, "lowest_empty_state_shares": {"O": 0.56, "Si": 0.04, "Hf": 0.15, "Ga": 0.2, "La": 0.06}, "threshold_shift_V": 0.303, "largest_force_left_eV_per_angstrom": 0.094, "dopants": {"Ga": {"effective_coordination_number": 4.0, "oxygen_bond_angstrom": 1.88, "share_of_its_oxygens_on_Si": 0.22, "share_of_its_oxygens_on_Hf": 0.83}, "La": {"effective_coordination_number": 6.25, "oxygen_bond_angstrom": 2.494, "share_of_its_oxygens_on_Si": 0.07, "share_of_its_oxygens_on_Hf": 0.86}}, "Si_O_Si_bridges": 43, "oxygens_on_one_Si": 10, "O_O_bonds": 0}, "structure_from_the_learned_potentials": {"cell_angstrom": [10.5, 10.5, 29.0], "elements": "O O Si Si Si Si O Si O O O Si O O O O O O O O Si Si Si Si O O O O O O O Si O O O O O O Si O Si O O O Si Si Si Si O O Si Si Si O O O Si O O O O O O Si Si Si O O O O O O Hf O O O Hf O Hf O O Hf Hf O Hf O O O O Hf O Hf Hf O O O O O O O O O O O O O O O O Hf O O Hf Hf O Hf O O O O Hf Hf Hf O Hf Hf Hf Hf O O O O O O Hf O O O O Hf Hf O O Hf Ga O Ga O O La O O Ga Ga Ga O O Ga O La O O O O", "tags": "01000011111001110101001001000010001001101101101111101111101100010011000011211122222122212221112211222121211111121222211212121221121122211211212111111111111111111111", "positions_angstrom": [[1.488, 1.186, 7.029], [3.645, 1.193, 10.358], [5.208, 3.607, 6.373], [2.001, 6.512, 8.594], [0.108, 1.765, 7.724], [2.524, 10.424, 6.803], [0.394, 4.471, 11.83], [8.075, 1.295, 11.808], [2.25, 2.695, 12.009], [3.232, 0.548, 13.122], [7.189, 2.491, 12.425], [10.142, 4.735, 8.024], [2.964, 9.984, 8.322], [9.711, 9.875, 10.34], [4.868, 9.517, 10.123], [8.096, 0.088, 12.858], [0.076, 7.246, 5.23], [1.001, 0.358, 14.686], [6.92, 10.474, 6.242], [6.848, 9.864, 14.93], [5.449, 0.636, 6.576], [6.545, 5.991, 6.515], [3.812, 6.366, 10.839], [3.738, 6.014, 6.238], [5.057, 3.62, 7.99], [6.558, 3.963, 10.214], [7.717, 6.801, 5.759], [5.443, 2.107, 5.896], [2.614, 6.814, 5.406], [1.752, 9.341, 5.871], [2.676, 8.726, 14.242], [5.653, 4.68, 9.053], [9.348, 0.839, 7.214], [1.266, 7.563, 7.598], [7.354, 8.602, 10.734], [9.539, 5.99, 7.203], [3.376, 6.123, 7.823], [5.796, 9.178, 12.637], [9.604, 5.067, 11.016], [9.103, 8.836, 6.344], [7.195, 9.366, 13.45], [0.295, 1.633, 9.303], [10.342, 3.314, 7.243], [9.614, 1.721, 11.559], [6.832, 4.008, 11.817], [9.23, 7.217, 6.159], [2.705, 1.181, 11.714], [5.765, 8.637, 11.106], [4.349, 5.089, 9.982], [9.358, 4.523, 9.476], [0.036, 0.753, 10.627], [4.172, 0.146, 9.201], [1.288, 3.646, 12.934], [8.274, 4.755, 11.957], [9.696, 6.688, 11.048], [0.454, 6.984, 13.711], [2.508, 10.311, 14.425], [7.96, 9.428, 8.439], [1.396, 0.296, 11.316], [7.486, 0.718, 10.401], [6.523, 4.466, 5.947], [3.907, 4.44, 5.81], [3.986, 0.092, 6.056], [8.132, 9.77, 9.969], [1.427, 7.761, 5.981], [8.323, 10.082, 7.012], [5.713, 4.487, 12.86], [3.21, 0.186, 15.88], [5.176, 6.732, 6.048], [1.083, 5.178, 8.634], [6.45, 5.825, 8.166], [5.37, 0.556, 8.195], [7.383, 1.484, 19.607], [2.409, 4.488, 13.843], [7.521, 4.261, 21.948], [8.859, 1.055, 15.95], [2.373, 6.784, 14.073], [9.402, 5.565, 20.137], [7.522, 8.042, 23.327], [0.527, 6.795, 21.746], [4.022, 4.267, 21.958], [5.772, 5.378, 22.231], [4.02, 8.045, 23.333], [9.539, 8.467, 16.279], [5.772, 0.134, 22.24], [0.522, 4.266, 21.957], [9.272, 1.496, 23.72], [5.69, 0.315, 20.102], [2.271, 1.501, 23.727], [4.021, 2.797, 23.351], [5.772, 1.498, 23.717], [5.672, 6.55, 16.369], [9.094, 4.57, 18.018], [2.295, 0.324, 19.944], [2.272, 9.193, 23.764], [2.272, 3.946, 23.77], [5.816, 2.871, 19.982], [10.495, 3.394, 18.723], [9.268, 3.941, 23.769], [0.525, 9.52, 21.947], [4.014, 1.548, 21.764], [1.888, 6.541, 16.073], [2.27, 6.751, 23.711], [6.438, 8.313, 17.022], [7.52, 1.543, 21.762], [10.49, 6.089, 17.866], [2.301, 6.162, 19.861], [5.484, 5.492, 20.168], [4.822, 2.848, 15.111], [5.944, 4.356, 18.564], [7.608, 3.064, 18.27], [4.01, 6.796, 21.747], [2.442, 10.059, 17.973], [0.524, 8.043, 23.332], [5.774, 9.189, 23.759], [2.272, 0.139, 22.245], [7.522, 9.516, 21.941], [4.282, 3.385, 17.927], [6.552, 4.791, 16.385], [4.02, 9.52, 21.948], [8.069, 9.713, 16.468], [0.522, 2.796, 23.352], [4.025, 1.961, 19.671], [9.273, 6.746, 23.699], [0.277, 1.915, 15.724], [9.272, 5.377, 22.231], [2.271, 5.383, 22.236], [4.202, 7.036, 19.676], [6.068, 8.024, 19.814], [5.775, 3.943, 23.77], [1.236, 8.418, 18.231], [3.973, 8.779, 18.585], [5.77, 6.749, 23.698], [0.524, 1.548, 21.765], [7.522, 2.794, 23.348], [9.139, 8.222, 19.66], [9.276, 0.898, 20.045], [9.27, 9.186, 23.757], [4.064, 0.912, 17.972], [0.238, 7.105, 19.669], [9.273, 0.133, 22.24], [4.523, 6.046, 17.879], [7.52, 6.79, 21.744], [0.637, 1.726, 19.57], [9.556, 7.341, 12.714], [8.1, 8.025, 13.483], [3.734, 2.034, 16.395], [2.543, 7.036, 10.009], [9.373, 3.722, 16.213], [7.402, 2.858, 15.332], [2.031, 2.822, 16.337], [5.223, 7.164, 10.934], [5.769, 9.431, 18.638], [7.694, 7.111, 19.838], [4.31, 4.344, 14.078], [2.319, 2.964, 19.73], [7.172, 0.101, 18.091], [0.492, 7.518, 16.69], [7.461, 5.865, 18.453], [2.172, 4.647, 17.792], [0.853, 0.844, 17.732], [0.308, 2.908, 13.98], [3.264, 6.3, 12.322], [4.392, 6.069, 14.914]]}, "structure_after_r2SCAN": {"cell_angstrom": [10.5, 10.5, 29.0], "elements": "O O Si Si Si Si O Si O O O Si O O O O O O O O Si Si Si Si O O O O O O O Si O O O O O O Si O Si O O O Si Si Si Si O O Si Si Si O O O Si O O O O O O Si Si Si O O O O O O Hf O O O Hf O Hf O O Hf Hf O Hf O O O O Hf O Hf Hf O O O O O O O O O O O O O O O O Hf O O Hf Hf O Hf O O O O Hf Hf Hf O Hf Hf Hf Hf O O O O O O Hf O O O O Hf Hf O O Hf Ga O Ga O O La O O Ga Ga Ga O O Ga O La O O O O", "tags": "01000011111001110101001001000010001001101101101111101111101100010011000011211122222122212221112211222121211111121222211212121221121122211211212111111111111111111111", "positions_angstrom": [[1.488, 1.186, 7.029], [3.674, 1.211, 10.326], [5.208, 3.607, 6.373], [2.001, 6.512, 8.594], [0.108, 1.765, 7.724], [2.524, 10.424, 6.803], [0.4, 4.49, 11.797], [8.078, 1.261, 11.75], [2.264, 2.708, 11.906], [3.228, 0.529, 13.03], [7.173, 2.436, 12.378], [10.142, 4.735, 8.024], [2.964, 9.984, 8.322], [9.699, 9.85, 10.325], [4.842, 9.476, 10.085], [8.147, 0.033, 12.776], [0.076, 7.246, 5.23], [0.919, 0.239, 14.461], [6.92, 10.474, 6.242], [6.778, 10.134, 14.847], [5.449, 0.636, 6.576], [6.545, 5.991, 6.515], [3.784, 6.344, 10.829], [3.738, 6.014, 6.238], [5.057, 3.62, 7.99], [6.576, 3.924, 10.167], [7.717, 6.801, 5.759], [5.443, 2.107, 5.896], [2.614, 6.814, 5.406], [1.752, 9.341, 5.871], [2.558, 8.627, 13.902], [5.653, 4.68, 9.053], [9.348, 0.839, 7.214], [1.266, 7.563, 7.598], [7.316, 8.561, 10.723], [9.539, 5.99, 7.203], [3.376, 6.123, 7.823], [5.753, 9.277, 12.599], [9.586, 5.105, 11.05], [9.103, 8.836, 6.344], [7.125, 9.45, 13.439], [0.299, 1.631, 9.293], [10.342, 3.314, 7.243], [9.601, 1.714, 11.5], [6.828, 3.96, 11.769], [9.23, 7.217, 6.159], [2.701, 1.186, 11.645], [5.73, 8.641, 11.106], [4.369, 5.108, 9.962], [9.354, 4.605, 9.49], [0.026, 0.726, 10.596], [4.172, 0.146, 9.201], [1.274, 3.601, 12.858], [8.257, 4.709, 11.955], [9.644, 6.722, 11.235], [0.309, 6.831, 13.981], [2.421, 10.197, 14.214], [7.96, 9.428, 8.439], [1.403, 0.285, 11.256], [7.459, 0.682, 10.365], [6.523, 4.466, 5.947], [3.907, 4.44, 5.81], [3.986, 0.092, 6.056], [8.118, 9.729, 9.971], [1.427, 7.761, 5.981], [8.323, 10.082, 7.012], [5.664, 4.43, 12.745], [3.119, -0.018, 15.682], [5.176, 6.732, 6.048], [1.083, 5.178, 8.634], [6.45, 5.825, 8.166], [5.37, 0.556, 8.195], [7.36, 1.406, 19.347], [2.358, 4.399, 13.838], [7.487, 4.2, 21.654], [8.887, 0.914, 15.859], [2.343, 6.675, 14.002], [9.345, 5.475, 19.826], [7.488, 7.981, 23.033], [0.492, 6.734, 21.451], [3.987, 4.206, 21.663], [5.738, 5.317, 21.937], [3.986, 7.984, 23.039], [9.533, 8.381, 16.043], [5.738, 0.073, 21.946], [0.487, 4.205, 21.663], [9.237, 1.435, 23.426], [5.634, 0.24, 19.829], [2.236, 1.44, 23.433], [3.987, 2.736, 23.057], [5.738, 1.437, 23.423], [5.746, 6.412, 16.141], [9.058, 4.466, 17.678], [2.269, 0.242, 19.672], [2.238, 9.132, 23.47], [2.237, 3.885, 23.476], [5.79, 2.783, 19.732], [10.483, 3.294, 18.377], [9.234, 3.88, 23.475], [0.49, 9.459, 21.653], [3.98, 1.487, 21.47], [2.041, 6.516, 15.999], [2.236, 6.69, 23.416], [6.435, 8.225, 16.717], [7.486, 1.482, 21.468], [10.459, 5.974, 17.538], [2.271, 6.049, 19.591], [5.497, 5.427, 19.888], [4.762, 2.702, 14.892], [5.919, 4.246, 18.307], [7.603, 2.973, 18.037], [3.975, 6.735, 21.453], [2.387, 9.928, 17.723], [0.489, 7.982, 23.038], [5.739, 9.128, 23.465], [2.237, 0.078, 21.951], [7.487, 9.455, 21.647], [4.267, 3.264, 17.691], [6.527, 4.593, 16.126], [3.986, 9.46, 21.653], [8.058, 9.589, 16.308], [0.487, 2.735, 23.058], [4.003, 1.866, 19.394], [9.238, 6.685, 23.405], [0.24, 1.796, 15.56], [9.237, 5.316, 21.937], [2.237, 5.322, 21.942], [4.172, 6.933, 19.38], [6.033, 7.944, 19.514], [5.74, 3.882, 23.476], [1.184, 8.31, 17.974], [3.929, 8.675, 18.328], [5.736, 6.688, 23.404], [0.489, 1.487, 21.47], [7.487, 2.733, 23.054], [9.099, 8.129, 19.345], [9.249, 0.821, 19.768], [9.236, 9.126, 23.463], [4.077, 0.771, 17.703], [0.189, 7.005, 19.358], [9.239, 0.072, 21.946], [4.543, 5.931, 17.615], [7.486, 6.729, 21.449], [0.607, 1.649, 19.29], [9.452, 7.281, 12.938], [7.955, 8.054, 13.601], [3.7, 1.859, 16.158], [2.552, 7.064, 9.992], [9.31, 3.575, 15.921], [7.308, 2.564, 15.164], [2.025, 2.657, 16.136], [5.154, 7.17, 11.076], [5.696, 9.375, 18.381], [7.647, 7.023, 19.524], [4.271, 4.255, 13.946], [2.288, 2.869, 19.46], [7.141, 0.002, 17.876], [0.473, 7.389, 16.366], [7.413, 5.81, 18.088], [2.161, 4.526, 17.564], [0.82, 0.724, 17.489], [0.294, 2.788, 13.819], [3.14, 6.101, 12.246], [4.393, 5.996, 14.736]]}, "run_times": ["melt and quench of 2 cells with the learned potential PET-MAD, 64 runs (164 atoms): 2,254 to 5,695 s each on 4 vCPUs (AMD EPYC, Intel Xeon).", "r²SCAN relaxation, 128 runs (164 atoms): 129 to 1,368 s each on 16 vCPUs (AMD EPYC, Intel Xeon).", "HSE06 single point, 4 runs (164 atoms): 398 to 776 s each on 16 vCPUs (AMD EPYC)."]}